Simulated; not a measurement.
{"formula": "AgAuAl2Te4", "space_group": "I-4", "property": "phonon spectrum", "method": {"name": "harmonic phonons by finite displacements in r²SCAN+rVV10", "program": "The DFT code for the forces and phonopy 4.13 for the interpolation, with our own scripts for the force constants and sums", "known_error": "In our tests of r²SCAN on insulators without moments, the highest optical frequency at Γ, without any longitudinal shift, was typically 1.3% from the measured one (91 crystals) and the entropy at 298 K 1.2% (62), with nine in ten within about 6 and 4%, but one soft polar mode was 30% too low."}, "notes": ["The force constants are from frozen waves at 4 distinct wavevectors, on a superlattice that is at least 12 Å across.", "The LO–TO splitting is from Born charges and ε∞ found by perturbation theory with r²SCAN.", "The optical frequencies at Γ are without the shift of the longitudinal modes.", "The sums over the modes are given whether or not the crystal survives to each temperature, and leave out anharmonicity and thermal expansion.", "An instability between the calculated wavevectors could be missed, as could a weak one to a uniform strain.", "The Debye temperature is that of a Debye spectrum with the same mean frequency, and can lie far from the usual one, which rests on the sound waves.", "The dispersion's lines are in the reciprocal axes of the conventional cell, and run from Γ up to the wave that doubles the primitive cell. A point with * is interpolated, which is least sure for the lowest branches, and can make a real mode imaginary. At ζ = 0 the longitudinal modes have their shift for that direction.", "Wavevectors q are in the reciprocal axes of the conventional cell.", "The values leave out spin–orbit coupling.", "The remaining notes are on the crystal's structure and ground state.", "r²SCAN+rVV10 puts Cu's and Ag's filled d levels too high, so such a compound's gap is typically 0.6 to 1.1 eV too narrow, and can close.", "With spin–orbit coupling a gap in r²SCAN+rVV10 is usually too narrow, so it needn't be nearer the real one than the gap without."], "values": {"has_imaginary_modes": false, "highest_frequency_cm-1": 331, "optical_frequencies_at_gamma_cm-1": [21, 21, 38, 57, 69, 69, 113, 113, 126, 129, 136, 138, 138, 138, 149, 290, 293, 293, 312, 312, 317], "highest_longitudinal_frequency_at_gamma_cm-1": 329, "frequencies_at_zone_boundary_cm-1": {"q = (0, 0, 1)": [19, 19, 29, 39, 39, 44, 62, 62, 93, 100, 112, 112, 124, 136, 136, 138, 143, 146, 287, 287, 311, 317, 330, 330], "q = (1/2, 1/2, 0)": [21, 23, 27, 34, 41, 41, 62, 67, 96, 99, 110, 122, 125, 133, 136, 136, 149, 149, 294, 294, 309, 309, 322, 325], "q = (1/2, 0, 1/2)": [24, 26, 29, 42, 49, 54, 65, 72, 91, 98, 110, 117, 123, 132, 136, 140, 144, 148, 289, 290, 303, 309, 312, 330]}, "dispersion_cm-1": {"(ζ, 0, 0)": {"ζ = 0": [0, 0, 0, 21, 22, 38, 57, 69, 70, 113, 114, 126, 129, 136, 138, 138, 139, 149, 290, 293, 296, 312, 317, 329], "ζ = 1/4*": [18, 21, 24, 30, 44, 44, 58, 70, 71, 107, 114, 122, 129, 134, 135, 141, 143, 147, 288, 292, 299, 312, 313, 329], "ζ = 1/2*": [23, 27, 28, 40, 51, 55, 61, 74, 85, 102, 112, 114, 126, 132, 136, 138, 144, 148, 289, 291, 303, 309, 312, 330], "ζ = 3/4*": [22, 24, 30, 41, 46, 47, 62, 69, 96, 100, 110, 112, 125, 132, 134, 141, 142, 147, 288, 292, 305, 310, 325, 331], "ζ = 1": [19, 19, 29, 39, 39, 44, 62, 62, 93, 100, 112, 112, 124, 136, 136, 138, 143, 146, 287, 287, 311, 317, 330, 330]}, "(ζ, ζ, 0)": {"ζ = 0": [0, 0, 0, 21, 22, 38, 57, 69, 70, 113, 114, 126, 129, 136, 138, 138, 139, 149, 290, 293, 296, 312, 317, 329], "ζ = 1/8*": [15, 16, 22, 25, 34, 41, 58, 69, 70, 110, 112, 126, 129, 135, 136, 140, 143, 148, 289, 293, 298, 313, 315, 327], "ζ = 1/4*": [21, 25, 26, 30, 48, 51, 61, 69, 73, 105, 108, 124, 128, 133, 133, 142, 144, 148, 289, 292, 302, 311, 317, 324], "ζ = 3/8*": [22, 24, 26, 36, 42, 48, 62, 68, 88, 101, 109, 122, 127, 130, 134, 142, 146, 149, 292, 293, 307, 311, 321, 323], "ζ = 1/2": [21, 23, 27, 34, 41, 41, 62, 67, 96, 99, 110, 122, 125, 133, 136, 136, 149, 149, 294, 294, 309, 309, 322, 325]}, "(0, 0, ζ)": {"ζ = 0": [0, 0, 0, 21, 21, 39, 57, 69, 69, 113, 113, 127, 129, 136, 138, 138, 140, 149, 293, 293, 311, 312, 312, 318], "ζ = 1/4*": [9, 9, 22, 23, 23, 41, 56, 68, 68, 112, 112, 125, 130, 136, 138, 138, 140, 149, 291, 291, 311, 316, 316, 318], "ζ = 1/2*": [16, 16, 28, 28, 30, 48, 60, 66, 66, 112, 112, 120, 130, 134, 137, 137, 142, 148, 288, 288, 311, 317, 323, 323], "ζ = 3/4*": [18, 18, 29, 36, 36, 46, 63, 63, 79, 111, 112, 112, 126, 136, 136, 136, 143, 146, 287, 287, 311, 317, 328, 328], "ζ = 1": [19, 19, 29, 39, 39, 44, 62, 62, 93, 100, 112, 112, 124, 136, 136, 138, 143, 146, 287, 287, 311, 317, 330, 330]}}, "density_of_states": {"bin_width_cm-1": 20, "percent_of_modes": [1, 16, 9, 9, 3, 11, 17, 9, 0, 0, 0, 0, 0, 0, 9, 11, 6]}, "mean_frequency_cm-1": 142, "mean_frequency_by_element_cm-1": {"Ag": 82, "Au": 50, "Al": 278, "Te": 113}, "debye_temperature_of_the_mean_frequency_K": 273, "widest_gap_cm-1": 136, "branch_groups": [{"branches": 18, "range_cm-1": [0, 151], "kinetic_energy_percent": {"Te": 62, "Ag": 17, "Au": 17}}, {"branches": 6, "range_cm-1": [287, 331], "kinetic_energy_percent": {"Al": 87, "Te": 13}}], "zero_point_energy_meV_per_atom": 26.5, "vibrational_free_energy_meV_per_atom": {"50 K": 24, "100 K": 17, "200 K": -11, "298 K": -51, "600 K": -214, "1000 K": -489}, "vibrational_entropy_J_per_K_mol_atoms": {"50 K": 9.6, "100 K": 19.7, "200 K": 33.6, "298 K": 42.7, "600 K": 59.7, "1000 K": 72.3}, "isochoric_heat_capacity_J_per_K_mol_atoms": {"50 K": 11.4, "100 K": 17.5, "200 K": 22.2, "298 K": 23.6, "600 K": 24.6, "1000 K": 24.8}, "isochoric_specific_heat_at_298_K_J_per_g_K": 0.217, "mean_on_site_force_constant_N_per_m": {"Ag": 55, "Au": 46, "Al": 133, "Te": 126}, "rms_displacement_along_one_axis_at_298_K_Å": {"Ag": 0.175, "Au": 0.205, "Al": 0.12, "Te": 0.127}, "rms_displacement_along_one_axis_at_0_K_Å": {"Ag": 0.053, "Au": 0.051, "Al": 0.055, "Te": 0.042}, "rms_displacement_by_axis_at_298_K_Å": {"Ag": {"c": 0.175, "perpendicular to c": 0.175}, "Au": {"c": 0.202, "perpendicular to c": 0.207}, "Al": {"c": 0.118, "perpendicular to c": 0.12}, "Te": {"c": 0.133, "perpendicular to c": 0.123}}}, "structure": {"cell": {"a": 6.285, "c": 12.105}, "sites": [["Ag", "2a", 0, 0, 0], ["Au", "2c", 0, 0.5, 0.25], ["Al", "2b", 0, 0, 0.5], ["Al", "2d", 0, 0.5, 0.75], ["Te", "8g", 0.2333, 0.2481, 0.6259]], "relaxed_in": "r²SCAN+rVV10", "starting_structure": "a calculated one from the Open Quantum Materials Database"}, "ground_state": {"method": "r²SCAN+rVV10", "program": "dft", "energy_above_hull_meV_per_atom": 26, "magnetic_order": "none"}, "notes_on_the_results": {"notes": ["The zone's boundary is listed only where a wave doubles the cell. The softest mode there has 59% of its kinetic energy on Au, 28% on Te and 13% on Ag, and moves the atoms mostly perpendicular to c. Au moves furthest."]}, "run_times": {"this_property": ["r²SCAN+rVV10 single point (8 atoms, 128 k-points): 10 s on 4 vCPUs (AMD EPYC).", "r²SCAN+rVV10 single point, 58 runs: from 5 s (8 atoms, 128 k-points) to 22 s (16 atoms, 64 k-points) on 16 vCPUs (AMD EPYC), summing to 15 min.", "r²SCAN DFPT permittivity and Born charges with their ground state (8 atoms, 5×5×5 k-mesh, 9×9×9 k-mesh for the density and further k-points of its own for the field's response): 2.0 min on 16 vCPUs (AMD EPYC).", "phonopy, phonon spectrum and thermal properties from given force constants (8 atoms): 2 s on 4 vCPUs (AMD EPYC).", "phonopy, phonon density of states from given force constants (8 atoms): 2 s on 4 vCPUs (AMD EPYC).", "phonopy, phonon dispersion from given force constants (8 atoms): 1 s on 4 vCPUs (AMD EPYC).", "Together these used 4.5 vCPU-hours."]}}